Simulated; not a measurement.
{"formula": "Ba2NpO5", "space_group": "C2/c", "property": "band gap", "method": {"name": "HSE06, without phonons or spin–orbit coupling", "program": "dft", "known_error": "We have no test on such magnets, and in our tests on four magnetic dioxides of actinides HSE06 missed the measured gap by 0.3 eV on average."}, "notes": ["Spin–orbit coupling, which is left out, splits a partly filled f shell, and may change this gap markedly.", "Coordinates of k are in the reciprocal axes of the conventional cell.", "The remaining notes are on the crystal's structure and ground state.", "A partly filled 5f shell has several states in r²SCAN, and a calculation can end in one that is up to 0.1 eV per atom above the lowest, with another gap and another ranking of the magnetic orders.", "The ground state's moments on neptunium are the spins alone, without the orbital moments that spin–orbit coupling brings. The real moments on neptunium, and their order, may be quite different, or they may vanish.", "r²SCAN puts the filled 5f levels of neptunium too high and the empty ones too low, so the real gap may be much wider than r²SCAN's, as it was by 1.5 to 2 eV in our tests of three dioxides.", "r²SCAN can choose the wrong magnetic order, or give one to a crystal that really has none."], "structure": {"cell": {"a": 12.175, "b": 5.97, "c": 8.439, "beta": 109.91}, "sites": [["Ba", "8f", 0.1666, 0.4655, 0.3318], ["Np", "4a", 0, 0, 0], ["O", "4e", 0, 0.1096, 0.25], ["O", "8f", 0.128, 0.22, 0.0341], ["O", "8f", 0.1286, 0.2355, 0.5923]], "relaxed_in": "r²SCAN", "starting_structure": "a calculated one from the Alexandria database"}, "values": {"band_gap_eV": 4.06, "gap_type": "indirect", "valence_top_at": "zone-boundary point k = (0.5, 0.5, −0.5)", "conduction_bottom_at": "zone-boundary point k = (0.5, 0.5, 0)", "least_direct_gap_eV": 4.11, "least_direct_gap_at": "zone-boundary point k = (0.5, 0.5, 0)", "band_gap_with_spin_orbit_eV": null}, "ground_state": {"method": "r²SCAN", "program": "dft", "energy_above_hull_meV_per_atom": 0, "band_gap_eV": 1.94, "band_gap_with_spin_orbit_eV": 1.58, "magnetic_order": "antiferromagnetic"}, "notes_on_the_results": {"notes": ["HSE06 with spin–orbit coupling isn't set up here for magnets. The change that the coupling makes in r²SCAN would leave a gap of 3.70 eV, but what it does to this partly filled shell there needn't hold in HSE06."]}, "run_times": {"this_property": ["HSE06 single point with band energies, 2 runs (16 atoms, 30 k-points, spin-polarised): 5.2 min (bands at 7 k-points) and 12 min (bands at 9 k-points) on 16 vCPUs.", "PBEsol+U single point, 2 runs (16 atoms, 15 k-points, spin-polarised): 13 s each on 4 vCPUs.", "PBEsol+U search for the lowest filling of the orbitals (16 atoms, 15 k-points, spin-polarised, light settings): 11 s on 4 vCPUs (AMD EPYC).", "Together these used 4.6 vCPU-hours."]}}